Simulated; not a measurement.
{"material": "amorphous Hf₃₇Zr₃₃Al₃₀ oxynitride with 15% N", "family": "amorphous high-κ oxides", "design": {"base": "Zr", "second": "Hf", "second_percent": 37, "third": "Al", "third_percent": 30, "fourth": null, "fourth_percent": 0, "nitrogen": 15}, "nominal_atomic_percent": {"Al": 11.03, "Hf": 13.6, "N": 9.49, "O": 53.76, "Zr": 12.13}, "method": "One cell of this glass, which learned potentials quenched from the melt and DFT then relaxed. One cell's values scatter about the glass's. Springs kept the hot anions from pairing. So fast a quench leaves more disorder than a real glass has, and the composition may really crystallise or unmix. VASP then calculated the cells in r²SCAN+rVV10 at one k-point, without spin. A cell counts as relaxed if no force is over 0.15 eV/Å. A learned potential proposes how the ions follow a strain or a field, and directions in which it slides are pinned. That can leave one cell's modulus a fifth too high. The moduli are Voigt's averages, an upper bound. Neighbours are counted within 1.32 times the cation's usual distance to its three nearest anions, and their means are over the cations. The mean bond length averages each kind of bond's median. The formation energy is from the elements' crystals and molecules, whose runs had their own cutoff and k-meshes, with no correction. The electrons' responses are plain r²SCAN's. The spectrum is of independent electrons on a finer mesh, with the empty bands raised by HSE06's shift. Tauc's line is fitted where α is 30,000 to 200,000 per cm, and no gap is given where it ends well below the cells' lowest transitions. The index is at 633 nm, from ε∞ in a finite field, with that spectrum's dispersion.", "check_against_measurements": {"summary": "Against measurements on dense films and bulk glasses of oxides and oxynitrides, this method's mean error, and its root-mean-square error in a change, were: density 1% low and 5% (45 cases); Young's modulus 18% low and 21% (29 cases); index 1% high and 3% (34 cases); dielectric constant κ 3% low and 37% (76 cases); Tauc gap 13% low and 23% (31 cases, and 1 with no value). Over amorphous materials of all sorts, they were 1% high and 2% for 50 bond lengths, and 1% high and 13% for 53 coordination numbers. No formation energy or thermal conductivity was compared.", "properties": {"density": {"bar": "met", "least_change_taken_as_resolved": "12%"}, "Young's modulus": {"bar": "missed, with an error in a change of 21% (23% among films), against a bar of 11% and 64% for predicting no change", "least_change_taken_as_resolved": "26%"}, "refractive index": {"bar": "missed, with an error in a change of 4.1% among films, against a bar of 3.5% and 19% for predicting no change", "least_change_taken_as_resolved": "7%"}, "dielectric constant κ": {"bar": "missed, with an error in a change of 37% (45% among films), against a bar of 15% and 90% for predicting no change", "least_change_taken_as_resolved": "57%"}, "Tauc gap": {"bar": "missed, with an error in a change of 23%, against a bar of 9% and 39% for predicting no change", "least_change_taken_as_resolved": "26%"}, "mean bond length": {"bar": "missed, with an error in a change of 2.7% among films, against a bar of 2% and 22% for predicting no change", "least_change_taken_as_resolved": "4%"}, "mean coordination number": {"bar": "missed, with an error in a change of 13% (15% among films), against a bar of 10% and 69% for predicting no change", "least_change_taken_as_resolved": "17%"}}}, "known_limit": "In the comparison with measurements, five of nine films with much La or Zr had a calculated κ of 1.6 to 1.8 times the measured one, though two of LaLuO₃ had a third too little. So a rise in κ that comes from adding either may not be real.", "atoms_in_the_cell": {"Al": 12, "Hf": 14, "N": 10, "O": 55, "Zr": 12}, "density_g_per_cm3": 6.686, "youngs_modulus_gpa": 160.144, "mean_coordination": 5.711, "mean_bond_length_angstrom": 2.051, "formation_energy_ev_per_atom": -3.213, "bulk_modulus_gpa": 128.528, "shear_modulus_gpa": 61.959, "failures": [], "structure_from_the_learned_potential": {"cubic_cell_side_angstrom": 10.704, "positions_angstrom": {"Al": [[4.633, 1.533, 3.029], [4.08, 9.714, 4.508], [2.386, 0.943, 0.391], [4.73, 3.456, 5.443], [0.841, 0.223, 8.032], [7.92, 5.977, 4.386], [8.568, 9.107, 0.884], [8.827, 6.233, 1.655], [7.502, 3.83, 5.796], [3.721, 9.379, 1.288], [6.403, 0.497, 5.468], [7.584, 1.096, 2.478]], "Hf": [[8.876, 9.478, 7.76], [0.331, 3.856, 0.575], [5.79, 4.556, 2.569], [7.761, 3.784, 10.382], [9.725, 2.719, 8.006], [9.874, 2.686, 4.154], [6.709, 7.706, 6.2], [1.332, 3.892, 6.186], [1.391, 8.871, 5.584], [4.118, 9.272, 7.513], [1.163, 0.608, 3.073], [2.518, 3.546, 3.123], [3.063, 6.315, 0.825], [0.609, 6.122, 3.953]], "N": [[6.235, 2.502, 5.933], [1.203, 2.38, 4.206], [8.481, 8.698, 5.814], [1.46, 5.155, 10.304], [9.637, 2.704, 10.083], [4.473, 7.889, 0.597], [6.031, 3.657, 0.759], [4.562, 3.27, 3.619], [7.832, 5.69, 6.217], [3.421, 8.393, 5.603]], "O": [[7.484, 0.271, 7.117], [9.072, 9.608, 9.874], [9.321, 6.294, 3.362], [5.095, 7.298, 7.537], [10.157, 0.525, 4.187], [5.649, 9.511, 5.895], [4.583, 6.128, 2.484], [1.16, 6.893, 5.746], [7.355, 4.333, 4.007], [3.027, 1.549, 2.258], [0.244, 8.464, 3.841], [2.288, 5.142, 7.463], [7.822, 3.549, 8.241], [2.299, 10.268, 4.321], [4.882, 5.17, 5.801], [1.174, 0.227, 9.812], [3.231, 4.239, 1.318], [10.252, 10.07, 1.648], [4.062, 0.079, 0.253], [2.898, 2.261, 9.954], [6.883, 8.595, 0.377], [4.829, 3.136, 8.451], [0.826, 1.769, 1.144], [2.491, 10.61, 7.422], [4.802, 0.64, 7.704], [9.212, 4.803, 0.755], [1.782, 6.904, 2.402], [2.353, 4.974, 4.636], [10.132, 7.269, 8.382], [6.551, 7.124, 4.251], [9.806, 0.689, 8.361], [6.875, 1.572, 9.873], [1.034, 2.15, 7.482], [2.083, 9.972, 1.558], [4.379, 5.73, 9.923], [4.566, 9.248, 2.863], [10.488, 4.534, 4.985], [10.423, 4.602, 7.752], [4.803, 0.634, 4.523], [2.639, 7.806, 7.99], [0.142, 9.625, 7.013], [8.758, 2.385, 2.533], [8.977, 2.736, 5.977], [7.552, 7.839, 8.166], [7.53, 0.344, 4.093], [5.447, 9.34, 9.105], [1.737, 7.736, 10.576], [9.608, 7.585, 0.9], [7.109, 6.099, 1.807], [3.209, 2.906, 6.209], [0.671, 4.451, 2.486], [7.913, 8.716, 2.591], [5.901, 1.033, 1.93], [8.033, 0.187, 1.015], [7.344, 5.68, 9.629]], "Zr": [[4.332, 3.774, 10.328], [8.682, 5.939, 8.051], [3.433, 6.407, 6.302], [9.017, 9.481, 4.084], [9.962, 0.698, 10.591], [5.954, 7.755, 2.25], [0.726, 8.374, 1.437], [6.415, 1.885, 7.895], [1.251, 6.5, 8.784], [5.793, 7.341, 9.62], [6.106, 10.646, 10.683], [3.219, 1.868, 7.927]]}}, "structure_relaxed_by_dft": {"cubic_cell_side_angstrom": 10.704, "positions_angstrom": {"Al": [[4.639, 1.541, 3.04], [4.109, 9.712, 4.524], [2.361, 0.918, 0.394], [4.763, 3.47, 5.459], [0.831, 0.233, 8.036], [7.958, 5.99, 4.399], [8.568, 9.091, 0.894], [8.853, 6.218, 1.652], [7.574, 3.816, 5.803], [3.709, 9.371, 1.291], [6.421, 0.502, 5.477], [7.575, 1.106, 2.468]], "Hf": [[8.888, 9.453, 7.755], [0.361, 3.837, 0.579], [5.871, 4.552, 2.593], [7.777, 3.761, 10.418], [9.74, 2.73, 7.993], [9.911, 2.828, 4.027], [6.688, 7.681, 6.195], [1.345, 3.863, 6.162], [1.428, 8.892, 5.625], [4.13, 9.277, 7.525], [1.203, 0.631, 3.117], [2.544, 3.576, 3.131], [3.022, 6.302, 0.779], [0.618, 6.161, 3.984]], "N": [[6.273, 2.515, 5.942], [1.238, 2.417, 4.264], [8.45, 8.702, 5.794], [1.378, 5.236, 10.297], [9.669, 2.709, 10.079], [4.466, 7.884, 0.592], [6.019, 3.652, 0.783], [4.587, 3.286, 3.627], [7.844, 5.688, 6.23], [3.446, 8.371, 5.59]], "O": [[7.483, 0.282, 7.107], [9.008, 9.607, 9.859], [9.344, 6.317, 3.361], [5.076, 7.298, 7.556], [10.136, 0.616, 4.075], [5.648, 9.506, 5.902], [4.585, 6.051, 2.41], [1.153, 6.921, 5.775], [7.468, 4.319, 4.015], [3.027, 1.568, 2.284], [0.286, 8.505, 3.85], [2.285, 5.141, 7.45], [7.842, 3.534, 8.258], [2.333, 10.29, 4.366], [4.907, 5.185, 5.805], [1.156, 0.203, 9.817], [3.04, 4.194, 1.252], [10.206, 10.013, 1.592], [4.041, 0.073, 0.252], [2.862, 2.246, 9.956], [6.877, 8.571, 0.399], [4.826, 3.113, 8.485], [0.814, 1.725, 1.172], [2.48, 10.594, 7.415], [4.805, 0.637, 7.692], [9.229, 4.787, 0.757], [1.748, 6.829, 2.377], [2.366, 5.004, 4.634], [10.095, 7.336, 8.335], [6.539, 7.069, 4.243], [9.795, 0.701, 8.363], [6.874, 1.572, 9.891], [1.047, 2.147, 7.492], [2.073, 9.97, 1.589], [4.353, 5.701, 9.929], [4.561, 9.228, 2.871], [10.506, 4.6, 5.03], [10.42, 4.635, 7.78], [4.825, 0.639, 4.53], [2.605, 7.848, 7.966], [0.13, 9.654, 7.002], [8.721, 2.42, 2.437], [9.061, 2.757, 5.931], [7.534, 7.821, 8.14], [7.53, 0.356, 4.084], [5.45, 9.334, 9.118], [1.746, 7.761, 10.569], [9.601, 7.569, 0.875], [7.135, 6.094, 1.82], [3.246, 2.911, 6.22], [0.537, 4.34, 2.569], [7.92, 8.704, 2.612], [5.886, 1.024, 1.931], [8.009, 0.169, 1.025], [7.32, 5.663, 9.648]], "Zr": [[4.32, 3.744, 10.352], [8.67, 5.943, 8.072], [3.438, 6.399, 6.302], [9.029, 9.517, 4.075], [9.933, 0.684, 10.585], [5.947, 7.738, 2.249], [0.715, 8.362, 1.428], [6.427, 1.876, 7.906], [1.21, 6.511, 8.717], [5.791, 7.318, 9.626], [6.104, 10.625, 10.701], [3.221, 1.857, 7.928]]}}, "run_times": ["melt and quench on the learned potential PET-MAD-S 1.6 (with VASP's single points, to correct its pressure), 6 runs (98 to 103 atoms): 4,944 to 9,598 s each on 4 vCPUs (AMD EPYC).", "r²SCAN+rVV10 relaxation in VASP, 6 runs (98 to 103 atoms): 290 to 956 s each on 16 vCPUs (AMD EPYC).", "r²SCAN response to a field in VASP, 4 runs (98 atoms): 1,344 to 1,897 s each on 16 vCPUs (AMD EPYC, Intel Xeon).", "r²SCAN+rVV10 force constants in VASP, 4 runs (98 atoms): 437 to 934 s each on 16 vCPUs (AMD EPYC, Intel Xeon).", "r²SCAN+rVV10 elastic constants in VASP, 6 runs (98 to 103 atoms): 635 to 1,197 s each on 16 vCPUs (AMD EPYC, Intel Xeon).", "HSE06 levels in VASP, 4 runs (98 atoms): 138 to 516 s each on 16 vCPUs (AMD EPYC, Intel Xeon).", "r²SCAN optical spectrum in VASP, 4 runs (98 atoms): 402 to 722 s each on 16 vCPUs (AMD EPYC, Intel Xeon)."]}